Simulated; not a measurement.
{"formula": "PuBr2Cl4", "space_group": "C2/m", "property": "band gap", "method": {"name": "HSE06, without phonons or spin–orbit coupling", "program": "dft", "known_error": "We have no test on such magnets, and in our tests on four magnetic dioxides of actinides HSE06 missed the measured gap by 0.3 eV on average."}, "notes": ["The least direct gap is taken within one spin.", "HSE06's band edges were sought on its k-mesh, at points where the ground state's bands lie at or near their edges, and where its own levels pointed to a narrower gap. So a place that symmetry doesn't fix is usually taken from those bands, and is only rough.", "HSE06 with spin–orbit coupling isn't set up here for magnets.", "Spin–orbit coupling, which is left out, splits a partly filled f shell, and may change this gap markedly.", "Coordinates of k are in the reciprocal axes of the conventional cell.", "The remaining notes are on the crystal's structure and ground state.", "A partly filled 5f shell has several states in r²SCAN, and a calculation can end in one that is up to 0.1 eV per atom above the lowest, with another gap and another ranking of the magnetic orders.", "r²SCAN puts the filled 5f levels of plutonium too high and the empty ones too low, so the real gap may be much wider than r²SCAN's, as it was by 1.5 to 2 eV in our tests of three dioxides.", "The ground state's two gaps alone don't show whether spin–orbit coupling has inverted the bands.", "r²SCAN+rVV10 can choose the wrong magnetic order, or give one to a crystal that really has none."], "caution": "The crystal's structure or ground state is in some doubt; see the notes after the results.", "values": {"band_gap_eV": 0.88, "gap_type": "indirect", "valence_top_at": "zone-boundary point k = (1, 0, −0.5)", "conduction_bottom_at": "near k = (0, 0.44, 0)", "least_direct_gap_eV": 1.1, "least_direct_gap_at": "zone-boundary point k = (1, 0, −0.5)", "band_gap_with_spin_orbit_eV": null}, "structure": {"cell": {"a": 11.49, "b": 4.153, "c": 10.41, "beta": 120.34}, "sites": [["Pu", "2a", 0, 0, 0], ["Br", "4i", 0.0545, 0, 0.4319], ["Cl", "4i", 0.2026, 0, 0.2562], ["Cl", "4i", 0.3982, 0, 0.0751]], "relaxed_in": "r²SCAN+rVV10", "starting_structure": "a calculated one from the Alexandria database"}, "ground_state": {"method": "r²SCAN+rVV10", "program": "dft", "energy_above_hull_meV_per_atom": 74, "band_gap_eV": 0.16, "band_gap_with_spin_orbit_eV": 0.1, "magnetic_order": "ferromagnetic", "kind_of_order_is_decided_in_this_method": false}, "notes_on_the_results": {"notes": ["Both edges belong to the majority spin.", "The remaining notes are on the crystal's structure and ground state.", "The crystal's relaxation moved far from the starting structure.", "The ground state's moments on plutonium are the spins alone, without the orbital moments that spin–orbit coupling brings. The real moments on plutonium, and their order, may be quite different, or they may vanish.", "The magnetic order is undecided, since the lowest states are too close to rank with confidence.", "A run with spin–orbit coupling can settle in several states, so it was started both afresh and from the saved density of a run without the coupling. The start from the density gives the values with the coupling, since it ended 150 meV per Pu atom below the fresh start, which had no gap, or one under 0.05 eV. These starts can't rule out a still lower state. Each run that read the density was on the DFT code, and its time includes a repeat of the run that saved it."]}, "run_times": {"this_property": ["HSE06 single point with band energies, 2 runs (7 atoms, 30 k-points, bands at 6 k-points, spin-polarised): 2.5 to 4.4 min each on 16 vCPUs (Intel Xeon).", "PBEsol+U single point, 2 runs (7 atoms, 24 k-points, spin-polarised): 15 to 16 s each on 4 vCPUs (Intel Xeon).", "PBEsol+U search for the lowest filling of the orbitals (7 atoms, 24 k-points, spin-polarised, light settings): 34 s on 4 vCPUs (Intel Xeon).", "Together these used 1.9 vCPU-hours."]}}